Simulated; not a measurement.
{"title": "Selective deposition: HfCl₄ [hafnium tetrachloride] on a layer of the inhibitor butanal on bare Pt(111)", "layer": {"each_molecule_binds_by": "butanal → C₄H₇O* + ½ H₂", "molecules_in_the_full_cell": 9, "molecules_per_nm2": 5.4, "note": "The layer is taken as given here, whether or not it would form and last at a process's temperature."}, "notation": "A star marks what is bound to the surface, and an inhibitor's group is written as its formula in square brackets.", "series": [{"series": "Selective deposition: HfCl₄ [hafnium tetrachloride] on a layer of butanal on each surface", "what_changes": "the surface"}, {"series": "Selective deposition: each precursor on a layer of butanal on bare Pt(111)", "what_changes": "the precursor"}, {"series": "Selective deposition: HfCl₄ [hafnium tetrachloride] on a layer of each inhibitor on bare Pt(111)", "what_changes": "the inhibitor"}], "method": {"slab": "The slab was cut from the bulk crystal, with 4 atomic layers. The lowest 2 are held at the bulk's places. Its pattern was then repeated in a wider cell. Learned potentials proposed the layer's packing. For this record DFT relaxed all but the 50 held atoms of the slab's 208 (Pt₁₀₀C₃₆H₆₃O₉), in a periodic cell of 13.88 by 13.88 Å at 120° (1.67 nm²) that is 30 Å high. Those atoms and that height are the full layer's.", "dft": "Plane-wave PAW DFT, with a cutoff of 570 eV (around which the plane waves fade out), a 2×2 mesh of k-points shifted from Γ by 0.5 and 0.5 of a step, Gaussian smearing of 0.2 eV and a dipole correction. Each gas is one molecule in a box, at the same cutoff. Structures were converged on r²SCAN+rVV10's own forces, to 0.05 eV/Å, or at worst 0.1, unless a doubt says otherwise, by our optimiser, in which a learned potential only chooses the next point. Each energy is then a single point with a search for lower electronic states, magnetic ones included. The values in optB88-vdW and rev-vdW-DF2 are such single points on r²SCAN+rVV10's structures, and not those methods' own minima or saddles.", "search": "The structures were proposed by the potential PET-MAD (PET-MAD-S 1.6, learned from r²SCAN without spin), with D3(BJ) added. For binding, the whole precursor was dropped on the layer from up to 26 starts, and the lowest were briefly annealed with the layer. A reaction's own start counts as bound too, unless the potential's way in to it has a hump that would hinder it. A lower start behind such a hump is noted, or listed as a reaction if it binds by over 1.8 eV. Each search's energies count from the lowest, in DFT, of a few forms of the layer alone, among them any lower one that it had itself made. These reactions were searched, unless a note says otherwise: the sort that is fastest on the clean face and up to two others, at the roomiest places that the layer leaves, and the likeliest of a few sorts of attack on the inhibitor. For each, the precursor was lowered into the layer from up to 26 starts, held with its bonds half made, and annealed. The lowest structures were climbed to saddles, or scanned along those bonds. Where the top was low, the precursor was also drawn back out by stages, to look for a higher point on its way in. DFT then converged the best path's top and its products, but didn't follow the path between them. A saddle has a negative curvature in DFT along the reacting bonds, and may have soft unstable motions besides. Where none was reached, the top is a structure that springs held, without the springs' energy, which can lie above or below the true saddle. Where the way in has a top too, the values are for the one whose free energy at 500 K is estimated to be higher, and each rate takes whichever is higher by its own method and temperature. A second learned potential also annealed some of the best structures, and its structure is used where DFT found that clearly lower. A lower pose or path, or another reaction altogether, may exist.", "states": "All of these are r²SCAN+rVV10's, unless a key names another method. An atom's number is its place in the cell, and a bonded neighbour is any atom within about 1.3 times the sum of the covalent radii, which at a saddle can be a mere contact. Energies count from the surface before the step, with any arriving gas far away. The dipole is the whole cell's, and is positive where its positive end is on top. The room above a site is the mean distance to the inhibitors' nearest heavy atom from points 1.5, 3 and 4.5 Å above it, each counted up to 6 Å.", "rates": "Rates are by transition-state theory, from each named method's energies on r²SCAN+rVV10's structures, with a value for each temperature. The spread is the range of the methods' logarithms. rev-vdW-DF2 and optB88-vdW are close kin, so their agreement shows little. Gases are ideal, with their translation, rigid rotation, symmetry number and spin. Estimated vibrations come from a rule of ours, which turns a gas's rigid motions into soft vibrations and is fitted to calculated ones, so their prefactors are only typical ones. On 919 calculated states, most of them outside that fit, it misses the free energy's thermal part by 12% on average (about 13-fold in a rate at 280 °C), and by far more with bulky ligands, so it's shifted to match a like calculated state where there is one. Every site is taken to cover 0.2 nm², to match the calculated one, to ignore its neighbours and to trap each molecule that strikes it while it's empty. Desorption follows from that by detailed balance. “At once” marks a constant over kT/h, about 10¹³ s⁻¹, where this theory fails and no spread is given. Tunnelling, other conformers and a weakly bound molecule's free gliding are left out, so the spread isn't the whole error. These are single steps on an ideal face, and not rates of growth."}, "known_errors": ["This method's transition states missed our check against measurements: r²SCAN+rVV10 put 18 of 19, mostly of small molecules on silicon and metals, lower against the gas than experiments do, and was off by 0.38 eV on average (76% of their mean size, or 3.7 decades in a rate at 250 °C), and rev-vdW-DF2 by 0.30 eV (59%). A second check judged r²SCAN+rVV10's mean errors by pass marks that we fixed beforehand. Its measurements are mostly of small molecules, and its desorptions mostly of weakly bound ones, near 200 K. The 55 free-energy barriers to desorption from metals were 22% off, mostly too high, which passes, but is no better than guessing one value for all (rev-vdW-DF2 was 30% off, mostly too low, and misses). Without Au and Ag r²SCAN+rVV10's error is 32%, which would miss. The 31 on bare oxides and graphite were 18% off, which passes (rev-vdW-DF2 was 29% off, and misses). The 20 prefactors of desorption were 1.5 decades off, mostly too high, which only just passes, but is no better than guessing one value for all. The 16 free-energy barriers to a first reaction on metals were 26% off, mostly too low, which misses (rev-vdW-DF2 was 26% off, mostly too low, and misses). The 14 free-energy barriers to a layer's decomposition on metals were 51% off, mostly too high, which misses, and is no better than guessing one value for all (rev-vdW-DF2 was 50% off, and misses). The worst was four times too high, in a perfect layer that left its fragments no free site, and 3 more layers gave no value. The 10 chances that a precursor reacts at a collision were 4.2 decades off, too high in 8, which misses, and is no better than guessing one value for all (rev-vdW-DF2 was 4.0 decades off, too high in 8, and misses). About half of those references are our estimates from the dose that saturates a face, whereas the calculation is for its best site. The 12 chances that H₂ or CH₄ reacts at a collision with a metal were 1.6 decades off, too high in 12, which passes (rev-vdW-DF2 was 1.0 decades off, too high in 10, and passes). The 43 full layers' densities were 27% off, which misses. On metals the outcome was right for 42 of 43 molecules that react on heating, and 18 of 27 that leave whole, which misses. Another 5 of its slowest cases hadn't ended. No rate was checked for a precursor of Mo, Ru or Hf, on a native oxide, or for any precursor on a layer.", "The layer is one packing in a small periodic cell, on an ideal slab, and a missing molecule repeats in every cell. A real layer has a range of gaps, and boundaries and dirt, and can spread aside to make room. A co-reactant can also change it, as by hydrolysing a silane's remaining ligands. So these numbers don't say whether a real film grows. No barrier in a layer has been checked against a measurement.", "Forty cases on layers were searched again, from another seed and with twice the effort. In r²SCAN+rVV10, 76 bound states moved by 0.06 eV on average (5% of the binding), and three were lower by 0.2 to 0.9 eV. 126 reactions' tops moved by 0.15 eV (13% of their mean distance from the gas's level): 12 were lower by 0.2 to 1.3 eV, and 14 higher by 0.2 to 1.0. So the fastest rate at 250 °C moved over a hundredfold on 17 of 75 faces. Both searches share their potentials and their rules for sites, and can miss the same path.", "Outside the rates, energies are electronic ones, extrapolated to no smearing, with no zero-point, thermal or entropy terms and no spin–orbit coupling. They hold for this slab and coverage, and the slab's size wasn't varied for this case.", "These are calculated steps on ideal slabs, and no forecast of whether or where a film grows, even where the methods agree. A rule that we built on such steps called 22 of 50 published cases of selective deposition rightly (44%), where always saying “no selectivity” gets 25."], "on_the_full_layer": {"the_layer_alone": {"room_above_the_roomiest_site_Å": 2.3, "work_function_eV": 4.03, "dipole_e_Å": 1.67}, "binding": {"value": {"quantity": "adsorption energy of the whole precursor, which is negative where it binds", "eV": {"r²SCAN+rVV10": -0.4, "optB88-vdW": -0.5, "rev-vdW-DF2": -0.33}, "agreement": "The slab's 3 methods with dispersion agree on the sign, and span 0.17 eV, or 42% of r²SCAN+rVV10's value."}, "held_by": "no bond or hydrogen bond, going by distances", "shortest_distances_Å": {"its Hf to an inhibitor's H": 2.98}, "height_of_its_Hf_above_the_undisturbed_layer's_highest_heavy_atom_Å": 3.0, "bader_charge_of_the_bound_molecule_e": 0.01, "notes_on_the_results": {"doubts": ["The search met a form of the layer that lies 0.19 eV below the one that it was given, and its energies count from that."]}}, "reactions": [{"sort": "scission of its Hf–Cl bond", "equation": "HfCl₄ → HfCl₃* + Cl*", "outcome": "Its products didn't keep their bonds as DFT relaxed them."}, {"sort": "an attack at the O that anchors the inhibitor, with a ligand going to the face's Pt", "equation": "[C₄H₇O]* + HfCl₄ → Cl* + [C₄H₇O]HfCl₃*", "outcome": "Its products didn't keep their bonds as DFT relaxed them."}], "rates": {"celsius": [150, 250, 350], "gas_pressure_Pa": 10, "log10_collisions_with_a_site_per_second": [4.2, 4.1, 4.1], "the_whole_molecule": {"vibrations": "estimated", "entropy_of_adsorption_J_per_mol_K_at_250_C_and_1_bar": -164, "desorption": {"log10_rate_constant_per_second": {"r²SCAN+rVV10": ["at once", "at once", "at once"], "rev-vdW-DF2": ["at once", "at once", "at once"], "optB88-vdW": [11.8, 12.7, "at once"]}}, "log10_share_of_sites_taken_if_it_did_not_react": {"r²SCAN+rVV10": [-8.9, -9.6, -10.1], "rev-vdW-DF2": [-9.7, -10.3, -10.6], "optB88-vdW": [-7.7, -8.6, -9.3], "spread": [2.0, 1.7, 1.3]}}}, "notes_on_the_results": {"doubts": ["No reaction with lasting products was found, which doesn't show that there is none."]}}, "on_the_layer_with_one_molecule_missing": {"the_layer_alone": {"room_above_the_roomiest_site_Å": 2.8, "work_function_eV": 4.21, "dipole_e_Å": 1.49}, "binding": {"value": {"quantity": "adsorption energy of the whole precursor, which is negative where it binds", "eV": {"r²SCAN+rVV10": -1.4, "optB88-vdW": -1.03, "rev-vdW-DF2": -0.81}, "agreement": "The slab's 3 methods with dispersion agree on the sign, and span 0.59 eV, or 42% of r²SCAN+rVV10's value."}, "held_by": "bonding of its Hf to an inhibitor's O and bonding of its Cl to the face's Pt", "shortest_distances_Å": {"its Cl to the face's Pt": 2.54, "its Hf to an inhibitor's O": 2.11}, "height_of_its_Hf_above_the_undisturbed_layer's_highest_heavy_atom_Å": -1.6, "bader_charge_of_the_bound_molecule_e": 0.02, "notes_on_the_results": {"doubts": ["The search met a form of the layer that lies 0.35 eV below the one that it was given, and its energies count from that."]}}, "reactions": [{"sort": "scission of its Hf–Cl bond", "equation": "HfCl₄ → HfCl₃* + Cl*", "outcome": "Its products didn't keep their bonds as DFT relaxed them."}, {"sort": "an attack at the O that anchors the inhibitor, with a ligand going to the face's Pt", "equation": "[C₄H₇O]* + HfCl₄ → Cl* + [C₄H₇O]HfCl₃*", "outcome": "Its products didn't keep their bonds as DFT relaxed them."}], "rates": {"celsius": [150, 250, 350], "gas_pressure_Pa": 10, "log10_collisions_with_a_site_per_second": [4.2, 4.1, 4.1], "the_whole_molecule": {"vibrations": "estimated", "entropy_of_adsorption_J_per_mol_K_at_250_C_and_1_bar": -178, "desorption": {"log10_prefactor_per_second_at_250_C": 17.2, "arrhenius_activation_energy_eV_at_250_C": {"r²SCAN+rVV10": 1.33, "rev-vdW-DF2": 0.75, "optB88-vdW": 0.97}, "log10_rate_constant_per_second": {"r²SCAN+rVV10": [1.3, 4.3, 6.4], "rev-vdW-DF2": [8.2, 9.9, 11.1], "optB88-vdW": [5.6, 7.8, 9.3], "spread": [6.9, 5.6, 4.7]}}, "log10_share_of_sites_taken_if_it_did_not_react": {"r²SCAN+rVV10": [0.0, -0.4, -2.3], "rev-vdW-DF2": [-4.1, -5.8, -7.0], "optB88-vdW": [-1.4, -3.7, -5.2], "spread": [4.1, 5.4, 4.7]}}}, "notes_on_the_results": {"doubts": ["No reaction with lasting products was found, which doesn't show that there is none."]}}, "run_times": ["annealing of the layer with the learned potential PET-MAD and D3(BJ), 2 runs (196 to 208 atoms): 1,458 to 2,176 s each on 16 vCPUs (AMD EPYC).", "search for the precursor's poses on the layer with the learned potential PET-MAD and D3(BJ), 2 runs (201 to 213 atoms): 871 to 987 s each on 16 vCPUs (AMD EPYC, Intel Xeon).", "search for the precursor's reaction in the layer with the learned potential PET-MAD and D3(BJ), 4 runs (201 to 213 atoms): 4,286 to 5,289 s each on 16 vCPUs (AMD EPYC, Intel Xeon).", "r²SCAN+rVV10 relaxation of a molecule in the DFT code, with the learned potential PET-MAD choosing the steps (5 atoms): 39 s on 8 vCPUs (AMD EPYC).", "r²SCAN+rVV10 single point of a molecule in the DFT code, with a search for lower electronic states (5 atoms): 42 s on 8 vCPUs (AMD EPYC).", "r²SCAN+rVV10 relaxation, with the learned potential PET-MAD choosing the steps, 15 runs (196 to 213 atoms): 182 to 2,588 s each on 16 vCPUs (AMD EPYC, Intel Xeon).", "anneals by molecular dynamics, and relaxations with a learned potential, and not DFT, 2 runs (201 to 213 atoms): 176 to 229 s each on one shared H100.", "a run of the DFT code that needed more memory, 6 runs (201 to 213 atoms): 884 to 6,016 s each on 16 vCPUs (AMD EPYC, Intel Xeon).", "r²SCAN+rVV10 single point, with a search for lower electronic states, 5 runs (201 to 213 atoms): 1,153 to 2,813 s each on 32 vCPUs (AMD EPYC, Intel Xeon).", "rev-vdW-DF2 single point, with a search for lower electronic states, 7 runs (196 to 213 atoms): 1,526 to 6,295 s each on 16 vCPUs (AMD EPYC, Intel Xeon).", "optB88-vdW single point, with a search for lower electronic states, 6 runs (196 to 213 atoms): 1,491 to 4,378 s each on 16 vCPUs (AMD EPYC, Intel Xeon).", "rev-vdW-DF2 single point of a molecule in the DFT code, with a search for lower electronic states (5 atoms): 55 s on 8 vCPUs (Intel Xeon).", "optB88-vdW single point of a molecule in the DFT code, with a search for lower electronic states (5 atoms): 61 s on 8 vCPUs (Intel Xeon).", "r²SCAN+rVV10 single point, with a search for lower electronic states, 2 runs (196 atoms): 4,172 to 5,140 s each on 16 vCPUs (Intel Xeon).", "r²SCAN+rVV10 held relaxation, with the learned potential PET-MAD choosing the steps (201 atoms): 1,267 s on 16 vCPUs (Intel Xeon).", "optB88-vdW single point, with a search for lower electronic states (201 atoms): 1,018 s on 32 vCPUs (AMD EPYC)."]}